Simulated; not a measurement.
{"formula": "Si", "space_group": "Cmcm", "property": "electric field gradients and quadrupole couplings", "method": {"name": "r²SCAN", "program": "dft", "known_error": "In our tests on 74 crystals, 83 quadrupole couplings of various elements lay typically 10% from the measured ones, and within 25% four times in five, though small ones can be far off."}, "notes": ["The gradients are for atoms at rest. Vzz is the tensor's principal value of largest size. A site's number counts its element's sites in the structure's order.", "The remaining notes are on the crystal's structure and ground state.", "A crystal with this formula and space group has been made, but this one began from another, predicted structure, and needn't have the same arrangement of atoms.", "The gap in r²SCAN is typically 20 to 30% too narrow, by our tests."], "caution": "Some of these results are doubtful; see the notes after them.", "structure": {"cell": {"a": 16.747, "b": 12.817, "c": 9.988}, "sites": [["Si", "4c", 0, 0.1446, 0.25], ["Si", "8e", 0.399, 0, 0], ["Si", "8f", 0, 0.2486, 0.0603], ["Si", "8f", 0, 0.4214, 0.1312], ["Si", "8g", 0.0708, 0.8722, 0.25], ["Si", "8g", 0.1158, 0.045, 0.25], ["Si", "16h", 0.1191, 0.2126, 0.5594], ["Si", "16h", 0.1761, 0.3755, 0.6267], ["Si", "16h", 0.1923, 0.0817, 0.0591]], "relaxed_in": "r²SCAN", "starting_structure": "a calculated one from the Alexandria database"}, "values": {"sites": {"Si1": {"Vzz_1e21_V_per_m2": 0.138, "asymmetry": 0.24, "Vzz_axis": "along b"}, "Si2": {"Vzz_1e21_V_per_m2": 0.79, "asymmetry": 0.31, "Vzz_axis": "at 62° to its shortest bond (to Si)"}, "Si3": {"Vzz_1e21_V_per_m2": -0.66, "asymmetry": 0.74, "Vzz_axis": "at 26° to its shortest bond (to Si)"}, "Si4": {"Vzz_1e21_V_per_m2": -0.63, "asymmetry": 0.29, "Vzz_axis": "at 42° to its shortest bond (to Si)"}, "Si5": {"Vzz_1e21_V_per_m2": 0.5, "asymmetry": 0.4, "Vzz_axis": "along a (towards a neighbouring Si)"}, "Si6": {"Vzz_1e21_V_per_m2": 0.34, "asymmetry": 0.62, "Vzz_axis": "along c"}, "Si7": {"Vzz_1e21_V_per_m2": -0.84, "asymmetry": 0.44, "Vzz_axis": "at 20° to its shortest bond (to Si)"}, "Si8": {"Vzz_1e21_V_per_m2": 1.58, "asymmetry": 0.52, "Vzz_axis": "at 67° to its shortest bond (to Si)"}, "Si9": {"Vzz_1e21_V_per_m2": 0.78, "asymmetry": 0.94, "Vzz_axis": "at 84° to its shortest bond (to Si)"}}}, "ground_state": {"method": "r²SCAN", "program": "dft", "energy_above_hull_meV_per_atom": 130, "magnetic_order": "none"}, "notes_on_the_results": {"notes": ["By Löwdin's projections, Si2's p orbital along the axis of Vzz holds 0.93 electrons, and the two across it 0.91 each on average; Si7's p orbital along the axis of Vzz holds 0.93 electrons, and the two across it 0.92 each on average; Si8's p orbital along the axis of Vzz holds 0.90 electrons, and the two across it 0.93 each on average. These counts move charge from anions to cations, so they compare only between sites with like neighbours, and to about 0.03 electron. In our tests an imbalance of under 0.2 electron followed the gradient poorly.", "Where the asymmetry is near 1, Vzz's sign and axis say little.", "The remaining notes are on the crystal's structure and ground state.", "Another structure of this formula, a measured one (COD 4104917) in space group Fd-3m, lies 130 meV per atom below the crystal."]}, "run_times": {"this_property": ["r²SCAN single point with electric field gradients (46 atoms, 36 k-points): 13 s on 16 vCPUs (AMD EPYC).", "r²SCAN single point (46 atoms, 36 k-points): 24 s on 16 vCPUs (AMD EPYC).", "Together these used 9.9 vCPU-minutes."]}}